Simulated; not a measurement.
{"formula": "ScNiAs", "space_group": "P6_3mc", "property": "Bader charges", "method": {"name": "r²SCAN, with Bader's analysis of the density", "program": "our DFT code", "known_error": "In our tests on over 100 crystals, our DFT code's and VASP's mean charges of an element differed by 0.01 e in the median, and by about 0.3 e at most, in perchlorates, where our DFT code's match a calculation with all the electrons."}, "notes": ["A Bader charge is not an oxidation state: in a salt it's usually smaller, and in an alloy it also counts how the atoms share the space.", "Our own script averages the atoms' charges, and gives any maximum of the density on a bond between two like atoms of a non-metal or metalloid to those atoms.", "Electrons between the atoms, as in an electride, count as an atom's unless the density has a maximum there."], "caution": "The crystal's structure or ground state is in some doubt; see the notes after the results.", "values": {"mean_charges_e": {"Sc": 1.56, "Ni": -0.44, "As": -1.12}, "mean_basin_volumes_Å3": {"Sc": 10.5, "Ni": 14.3, "As": 21.4}}, "structure": {"cell": {"a": 4.028, "c": 6.587}, "sites": [["Sc", "2a", 0, 0, 0], ["Ni", "2b", "1/3", "2/3", 0.1722], ["As", "2b", "1/3", "2/3", 0.7746]], "relaxed_in": "r²SCAN", "starting_structure": "a calculated one from the Open Quantum Materials Database"}, "ground_state": {"method": "r²SCAN", "program": "our DFT code", "energy_above_hull_meV_per_atom": 30, "magnetic_order": "none"}, "notes_on_the_results": {"notes": ["The remaining notes are on the crystal's structure and ground state.", "The crystal lies 30 meV per atom above another structure of this formula, one built by analogy with a form of ScNiP, in space group Pnma."]}, "run_times": {"this_property": ["Our DFT code, r²SCAN single point with Bader charges (6 atoms, 1,152 k-points): 26 s on 4 vCPUs (Intel Xeon)."]}}